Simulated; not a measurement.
{"formula": "BaNi2Sn2", "space_group": "P4/nmm", "property": "electric field gradients and quadrupole couplings", "method": {"name": "r²SCAN", "program": "our DFT code", "known_error": "In our tests on 74 crystals, 83 quadrupole couplings of various elements lay typically 10% from the measured ones, and within 25% four times in five, though small ones can be far off."}, "notes": ["The gradients are for atoms at rest. Vzz is the tensor's principal value of largest size. A coupling is the size of eQVzz/h, for the isotope's tabulated quadrupole moment Q (Stone, IAEA, INDC(NDS)-0833, 2021). A site's number counts its element's sites in the structure's order.", "Spin–orbit coupling is left out, which can move the gradients at and beside Sn. In our tests it moved some heavy elements' by next to nothing, and Bi's in Bi₂Se₃ by over half."], "caution": "Some of these results are doubtful; see the notes after them.", "values": {"sites": {"Ba": {"Vzz_1e21_V_per_m2": 1.13, "asymmetry": 0.0, "Vzz_axis": "along c (towards a neighbouring Sn)", "isotope": "137Ba", "quadrupole_coupling_size_MHz": 6.42, "highest_NQR_line_MHz": 3.21}, "Ni1": {"Vzz_1e21_V_per_m2": 0.89, "asymmetry": 0.0, "isotope": "61Ni", "quadrupole_coupling_size_MHz": 3.49, "highest_NQR_line_MHz": 1.75}, "Ni2": {"Vzz_1e21_V_per_m2": -2.42, "asymmetry": 0.0, "isotope": "61Ni", "quadrupole_coupling_size_MHz": 9.48, "highest_NQR_line_MHz": 4.74}, "Sn1": {"Vzz_1e21_V_per_m2": -14.2, "asymmetry": 0.0}, "Sn2": {"Vzz_1e21_V_per_m2": 1.08, "asymmetry": 0.0}}}, "structure": {"origin_choice": 2, "cell": {"a": 4.591, "c": 10.522}, "sites": [["Ba", "2c", 0.25, 0.25, 0.2441], ["Ni", "2a", 0.75, 0.25, 0], ["Ni", "2c", 0.25, 0.25, 0.6249], ["Sn", "2b", 0.75, 0.25, 0.5], ["Sn", "2c", 0.25, 0.25, 0.8869]], "relaxed_in": "r²SCAN", "starting_structure": "a calculated one from the Open Quantum Materials Database"}, "ground_state": {"method": "r²SCAN", "program": "our DFT code", "energy_above_hull_meV_per_atom": 86, "magnetic_order": "none"}, "notes_on_the_results": {"notes": ["The gradient at Ni1 and Ni2 is less sure than the known error says. In our repeats of gradients over 0.3 × 10²¹ V/m² that passed our other checks, our DFT code's and VASP's sizes differed by over a quarter at 17 of 48 sites of Ni and 12 of 44 of Ir, against 4% of all others.", "At Ni1, Ni2, Sn1 and Sn2, a coarser mesh of k-points may change the gradient by up to a quarter, or by 0.04 × 10²¹ V/m² where it is small.", "The remaining notes are on the crystal's structure and ground state.", "Another structure of this formula, one built by analogy with a form of BaNi₂Si₂, in space group Cmcm, lies 50 meV per atom below the crystal."]}, "run_times": {"this_property": ["Our DFT code, r²SCAN single point with electric field gradients (10 atoms, 1,800 k-points): 11 s on 16 vCPUs (AMD EPYC).", "Our DFT code, r²SCAN single point with electric field gradients (10 atoms, 800 k-points): 52 s on 4 vCPUs (Intel Xeon).", "Together these used 6.4 vCPU-minutes."]}}